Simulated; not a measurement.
{"property": "core-level binding energies and their shifts (XPS)", "surface": "Si₀.₅Ge₀.₅(100), with OH on each dimer's Si and H on its Ge, on alternate sides of the row", "species": "What this step leaves on the surface.", "step": "First ligand exchange, on Si₀.₅Ge₀.₅(100), with OH on each dimer's Si and H on its Ge, on alternate sides of the row: Si₂Cl₆ binds at O–H and loses Cl as HCl", "equation": "O–H* + Si₂Cl₆ → O–Si(SiCl₃)Cl₂* + HCl", "notation": "A star marks what is bound to the surface. SiCl₃ is trichlorosilyl.", "molecules": ["Si₂Cl₆, hexachlorodisilane (HCDS)", "HCl, hydrogen chloride"], "structure_from": "r²SCAN+rVV10 in our DFT code relaxed it, after a search with a learned potential. In that functional the step's energy is -0.69 eV, where a negative one is downhill. That doesn't show that the step occurs, and the product may have lower forms.", "series": ["Core levels after a step on several surfaces: Si₂Cl₆ binds at X–H and loses Cl as HCl, changing the surface"], "slab": "The slab was cut from the bulk crystal, with 7 atomic layers and an H-capped back. The lowest 2 layers and their H are held. The best arrangements from annealing with the learned potential PET-MAD-S were at most 0.01 eV lower in DFT. Here its cell has 30 Si, 28 Ge, 4 O, 23 H and 5 Cl in all, on 1.22 nm², which makes 0.82 of the added species per nm². The alloy is one random arrangement, with each layer half Ge and every dimer Si–Ge, whereas Ge gathers at a real face.", "definition": "A binding energy is the energy that takes one electron out of that atom's core shell, with the other electrons relaxed and the nuclei held, as in the main line of an X-ray photoelectron spectrum (XPS). It counts from the clean face's vacuum level, with the substrate's own lines held where they are on the clean face, as spectra are aligned in practice. A measured spectrum counts from the sample's Fermi level, and so lies several eV lower, so it's the distances between the lines here, the substrate's included, that compare with one. A shift is this line less the other, so that a positive one is a higher binding energy. Its initial-state part is the change in the depth of the shell's Kohn–Sham level without a hole, and its final-state part is the rest, which is negative where the hole is better screened. Satellites, multiplets and vibrations are left out.", "method": "Plane-wave PAW DFT in VASP 6.6.1, in r²SCAN, HSE06 and PBEsol, all on that one structure, with a cutoff of 450 eV, real-space projectors, Gaussian smearing of 0.05 eV, a shifted 2×2 mesh, and the Coulomb kernel cut off across the vacuum. The PAW files are Si_GW, Ge_d, O, H and Cl_GW. Each energy is the difference of two self-consistent total energies, with and without the hole (ΔSCF). The hole is spherical and has no spin, and the rest of the core is frozen. The runs have no spin. The electron leaves the slab. Our own classical correction turns the thin slab, with a hole in every cell, into a thick solid with one hole. It treats the hole as a charge in a layered dielectric (after Komsa and Pasquarello, Phys. Rev. Lett. 110, 095505, 2013), whose permittivity is the slab's own answer to a field in r²SCAN. With a hole the bands' fillings are held, with few or no empty bands, so VASP's warnings of too few bands and of their order are expected. The energy is minimised until a step gains under 3 meV, or for at most 16 steps (twice, if those still gain over 30), in PBEsol from the ground state's orbitals, and then in each other functional from the last one's. That aims at the state which grows out of the ground state, though where the hole pulls an empty level down, electrons can drift into it. Ge's 3d shell is in the valence, so a hole in its 3p shell stands in for one in 3d. HSE06 took one point of that mesh, plus r²SCAN's change from there to the whole mesh. Charges are Bader's, from critic2, and count the hole's own. They're only a rough guide to a shift, since a hole makes its atom's basin swell, and the border between two atoms of one element moves easily. So a species' gain of Bader electrons overstates what the hole draws from the slab, most of all where its atom is bonded to the surface. A bond here is a distance within about 0.4 Å of the sum of two covalent radii. For H that is 0.3 Å, so a line's fragment may be named without an H that bridges to the surface.", "scale": "The calculation gives only differences, so each functional is made to match one measured line of each element, which no shift depends on: Si 2p3/2 at 107.1 eV in SiH4 gas (our estimate from the 107.3 eV that Ozaki et al., 2016 give for Si 2p, which we take for the doublet's centre); Cl 2p3/2 at 207.39 eV in HCl gas (as given by Beach, 1985); O 1s at 539.9 eV in H2O gas (as given by Ozaki et al., 2016); Ge 3d5/2 at 36.85 eV in GeH4 gas (our estimate from the unresolved doublet's 36.9 eV in Perry and Jolly, 1973, on a later calibration).", "known_errors": "Our lab check was on bare and ended faces of Si, Ge, diamond and SiC, small organic molecules on Si and Ge, and bare III–V faces. r²SCAN missed 31 measured shifts between two lines of one element in one sample by 0.12 eV on average, or 25% of their mean size (HSE06 by 0.12 eV and PBEsol by 0.14 eV), and by 0.6 at most, and had the right sign in 24 of the 25 of 0.2 eV or more. It missed 6 distances between lines of unlike elements by 0.17 eV on average, or 0.06% (HSE06 by 0.16 eV and PBEsol by 0.24 eV), and by 0.3 at most. In a change of those from one species or surface to another it missed by 0.23 eV, or 25% of the changes' mean size. That met our own marks. It had no case like this one, with such a species on this sort of substrate, so these values' errors may be larger. On the molecules by which we chose the PAW files, r²SCAN's shifts differed on average from those of all-electron PySCF, whose whole core relaxes, by 0.18 eV for Si (7%; 6 molecules; 0.11 eV in the final-state part alone), 0.09 eV for Cl (3%; 7 molecules; 0.03 eV in the final-state part alone), 0.03 eV for O (2%; 8 molecules; 0.05 eV in the final-state part alone) and 0.04 eV for Ge (1%; 5 molecules; 0.10 eV in the final-state part alone). In tests on a few insulators and semiconductors, a line moved by 0.03 eV on average and 0.16 at most with the holes twice as far apart, at the same coverage (21 holes, in PBEsol); by 0.03 eV on average and 0.10 at most with a thicker slab (9 holes, in PBEsol); by 0.01 eV on average and 0.08 at most with a finer k-mesh (15 holes, in PBEsol); by 0.03 eV on average and 0.13 at most with a cutoff of 600 eV and exact projectors (9 holes, in r²SCAN). Between our thin slabs of one compound, the distance of the substrate's own lines from each other varies by up to about 0.4 eV (0.7 in SrTiO₃). No shift of a surface species from a free molecule was checked against measurements, and such a one also has the error of the face's vacuum level. The lines are for this coverage, and include the field of the species in the other cells. In three PBEsol tests outside metals, a quarter of the coverage moved a line by 0.14 to 0.37 eV, or 14 to 27% of the species' change to the vacuum level. A line also depends on its structure: bonds 0.02 Å shorter moved one molecule's Hf 4f by 0.22 eV.", "substrate": {"about": "Its own lines are of a hole on one atom near the clean slab's middle, which is only 6 Å under its outermost atoms, moved by their initial-state shifts to the mean of that element's atoms there.", "binding_energy_eV": {"Si 2p3/2": {"r²SCAN": 103.64, "HSE06": 103.74, "PBEsol": 103.76}, "Ge 3d5/2": {"r²SCAN": 33.32, "HSE06": 33.42, "PBEsol": 33.37}}, "standard_deviation_of_those_atoms'_levels_in_r²SCAN_eV": {"Si": 0.15, "Ge": 0.1}, "electronic_permittivity_in_the_slab's_middle_in_r²SCAN": 12.2, "change_of_the_vacuum_level_from_the_clean_face's_in_r²SCAN_eV": 0.3}, "lines": [{"line": "Si 2p3/2", "atom": "Si1", "which_is": "Si in Cl5Si2, bonded to 2 Cl and Si, and to O of the surface", "atoms_like_it_with_itself": 1, "bond_lengths_ang": {"Cl": [2.04, 2.05], "Si": [2.32], "surface O": [1.6]}, "height_over_the_clean_face's_outermost_heavy_atom_ang": 1.5, "binding_energy_eV": {"r²SCAN": 107.33, "HSE06": 107.45, "PBEsol": 107.15}, "shifts": [{"from": "the substrate's own line", "eV": {"r²SCAN": 3.69, "HSE06": 3.71, "PBEsol": 3.38}, "initial-state_part_in_r²SCAN_eV": 2.18, "final-state_part_in_r²SCAN_eV": 1.51}, {"from": "free Si2Cl6's Si bonded to 3 Cl and Si", "eV": {"r²SCAN": -1.86, "HSE06": -1.85, "PBEsol": -1.91}, "initial-state_part_in_r²SCAN_eV": -0.69, "final-state_part_in_r²SCAN_eV": -1.17}], "in_r²SCAN": {"bader_charge_without_and_with_the_hole_e": [2.29, 1.65], "species'_gain_of_bader_electrons_with_the_hole": 0.28, "correction_for_the_hole's_images_already_included_eV": 3.1}}, {"line": "Cl 2p3/2", "atom": "Cl2", "which_is": "Cl in Cl5Si2, bonded to Si", "atoms_like_it_with_itself": 5, "bond_lengths_ang": {"Si": [2.05]}, "height_over_the_clean_face's_outermost_heavy_atom_ang": 2.1, "binding_energy_eV": {"r²SCAN": 204.88, "HSE06": 204.89, "PBEsol": 204.8}, "shifts": [{"from": "free Si2Cl6's Cl bonded to Si", "eV": {"r²SCAN": -1.58, "HSE06": -1.57, "PBEsol": -1.62}, "initial-state_part_in_r²SCAN_eV": -0.37, "final-state_part_in_r²SCAN_eV": -1.21}], "in_r²SCAN": {"bader_charge_without_and_with_the_hole_e": [-0.75, 0.01], "species'_gain_of_bader_electrons_with_the_hole": 0.12, "range_of_the_like_atoms'_initial-state_shifts_from_this_one_eV": [-0.11, 0.1], "correction_for_the_hole's_images_already_included_eV": 3.15}}, {"line": "Si 2p3/2", "atom": "Si3", "which_is": "Si in Cl5Si2, bonded to 3 Cl and Si", "atoms_like_it_with_itself": 1, "bond_lengths_ang": {"Cl": [2.03, 2.03, 2.05], "Si": [2.32]}, "height_over_the_clean_face's_outermost_heavy_atom_ang": 2.7, "binding_energy_eV": {"r²SCAN": 107.75, "HSE06": 107.88, "PBEsol": 107.59}, "shifts": [{"from": "the substrate's own line", "eV": {"r²SCAN": 4.12, "HSE06": 4.14, "PBEsol": 3.83}, "initial-state_part_in_r²SCAN_eV": 2.49, "final-state_part_in_r²SCAN_eV": 1.63}, {"from": "free Si2Cl6's Si bonded to 3 Cl and Si", "eV": {"r²SCAN": -1.43, "HSE06": -1.42, "PBEsol": -1.46}, "initial-state_part_in_r²SCAN_eV": -0.38, "final-state_part_in_r²SCAN_eV": -1.05}], "in_r²SCAN": {"bader_charge_without_and_with_the_hole_e": [2.19, 1.36], "species'_gain_of_bader_electrons_with_the_hole": 0.11, "correction_for_the_hole's_images_already_included_eV": 3.28}}, {"line": "O 1s", "atom": "O4", "which_is": "surface O bonded to Si, and to Si of the species", "atoms_like_it_with_itself": 1, "bond_lengths_ang": {"Si": [1.67], "species Si": [1.6]}, "height_over_the_clean_face's_outermost_heavy_atom_ang": 0.0, "binding_energy_eV": {"r²SCAN": 536.46, "HSE06": 536.42, "PBEsol": 536.44}, "in_r²SCAN": {"bader_charge_without_and_with_the_hole_e": [-1.64, -0.96], "correction_for_the_hole's_images_already_included_eV": 2.87}}], "agreement_of_the_functionals": {"shifts_whose_sign_they_agree_on": 5, "shifts_whose_sign_they_disagree_on": 0, "their_mean_span": "0.16 eV, or 6% of the shifts' mean size"}, "clean_face's_top_atoms'_binding_energies_in_r²SCAN_eV": ["O bonded to H and Si, 0.0 Å deep: 536.54", "Si bonded to O and 3 Ge, 1.5 Å deep: 104.56", "Si bonded to O, Si and 2 Ge, 1.6 Å deep: 104.53", "Si bonded to O, 2 Si and Ge, 1.6 Å deep: 104.51"], "structure": {"about": "In Å, with z along the outward normal. The atoms with lines are numbered, and the rest of the species and the slab's nearest atoms follow.", "cell_ang": [[11.067, 0.0, 0.0], [0.0, 11.067, 0.0], [0.0, 0.0, 26.0]], "atoms": ["Si1 0.00 0.00 0.00", "Cl2 -1.92 -0.40 0.62", "Si3 1.52 -1.34 1.14", "O4 0.17 -0.37 -1.55", "Cl 3.36 -1.01 0.34", "Cl 1.54 -0.94 3.13", "Cl 1.00 -3.30 0.87", "Cl 0.39 1.97 0.33", "Si -0.18 0.13 -3.10", "H 0.94 -5.23 -1.14", "H 6.67 0.04 -0.97", "H 3.20 -3.45 -1.60", "O 6.00 -0.40 -1.51", "Ge -1.06 -1.70 -4.36", "H -2.32 2.19 -1.64", "H 3.06 2.61 -1.61", "Ge 1.68 1.07 -4.25", "Ge -1.91 1.87 -3.08", "H -2.48 -2.94 -1.59"]}, "run_times": ["the ground state of a slab in VASP, in PBEsol and then r²SCAN, with its answer to a field (90 atoms): 1,379 s on 16 vCPUs (Intel Xeon).", "the ground state of a slab in VASP, in PBEsol and then r²SCAN and then HSE06 (90 atoms): 1,921 s on 16 vCPUs (Intel Xeon).", "a core hole of a slab in VASP, in PBEsol and then r²SCAN, 4 runs (90 atoms): 511 to 611 s each on 16 vCPUs (AMD EPYC, Intel Xeon).", "a core hole of a slab in VASP, in PBEsol and then r²SCAN and then HSE06, 4 runs (90 atoms): 801 to 1,024 s each on 16 vCPUs (AMD EPYC, Intel Xeon)."]}